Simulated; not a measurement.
{"formula": "Sr3WO6", "space_group": "R-3", "property": "point defect", "of": {"defect": "Nb on W's site", "site": ["W", "3b", 0, 0, 0.5]}, "method": {"name": "DD-RSH-CAM supercell at one k-point, with the atoms held where r²SCAN left them after a search in PBEsol, and corrected for its size", "program": "VASP 6.6.1, with our DFT code for the band gap and the permittivities, and pydefect 0.10.1 for the correction", "known_error": "Four deep acceptors' levels were 0.4 to 1.2 eV deeper than measured."}, "notes": ["Where Nb has a partly filled d or f shell, its levels are less sure, since its structures and spins come from semilocal functionals, and a hybrid too can misplace such a shell.", "This Nb has no valence electron left to give once the defect's charge is −1, so at +1 the further holes are on the host's atoms. Only the nearest neighbours are listed, so longer bonds may be left out.", "The remaining notes are on the crystal's structure and ground state.", "In a wide-gap oxide of Ti, V, Nb, Ta, Mo or W, the gap in r²SCAN is typically 0 to 15% below the measured edge of absorption, by our tests."], "caution": "Some of these results are doubtful; see the notes after them.", "structure": {"cell": {"a": 9.828, "c": 11.479}, "sites": [["Sr", "18f", 0.0403, 0.2696, 0.2061], ["W", "3a", 0, 0, 0], ["W", "3b", 0, 0, 0.5], ["O", "18f", 0.0256, 0.1707, 0.9013], ["O", "18f", 0.0259, 0.1764, 0.4071]], "relaxed_in": "r²SCAN", "starting_structure": "a calculated one from the Alexandria database"}, "values": {"host_band_gap_eV": 6.36, "stable_charges": [1, -1], "further_charges_may_be_stable": true, "transition_levels": [{"charges": "+1/-1", "above_valence_band_eV": 2.33, "below_conduction_band_eV": 4.03}]}, "ground_state": {"method": "r²SCAN", "program": "our DFT code", "energy_above_hull_meV_per_atom": 22, "magnetic_order": "none"}, "notes_on_the_results": {"notes": ["Charges from +3 to −1 were calculated, in a supercell of 60 atoms whose images lie 9.8 Å apart. There, at one mean-value k-point, away from Γ, VASP relaxed 17 defect structures with PBEsol, and then, with r²SCAN, the best at each charge that the defect held. A relaxation stops, often at its first step in the second functional, once it is predicted to gain under 4 meV more in the first or 8 meV in the second, and that gain is counted. One that runs out of steps may have up to 50 meV left. The size correction (after Kumagai and Oba) uses a static permittivity of 11.9 to 13.5 by axis. Of two sites it is on the one that is lowest at a charge of −1, by 0.09 eV in PBEsol. Its other charges were started only there, and on another site its levels may differ.", "VASP then ran DD-RSH-CAM on three of the defect's structures and on the perfect cell, with the atoms held. Those are the states that were stable in r²SCAN or might become so, with any other spin that lay lowest in PBEsol but that neither of the two could hold, and the hybrid hasn't tested any other charge. The valence-band top is the perfect cell's highest level, moved by r²SCAN's step from its k-point to the true top, and the gap of 6.4 eV is DD-RSH-CAM's by our DFT code. These values leave out spin–orbit coupling, which narrows the ground state's gap by 0.06 eV. DD-RSH-CAM's share of exact exchange falls from 100% at short range to 28% at long range, which is the inverse of the crystal's electronic permittivity, and is half way between at 0.4 Å. Where a band edge is made of d levels whose shell isn't full, DD-RSH-CAM's gap can be far too wide: by 1 to 3 eV in the monoxides from MnO to NiO (Liu et al., 2020, J. Phys.: Condens. Matter 32, 015502). In our tests it is 0.7 eV too wide in TiO₂, whose shell is empty, and in LiCoO₂, whose cobalt has no moment, it is 6.5 eV where HSE06 gives 4.2.", "As the Fermi level rises through the gap, the defect's charge goes from +1 to −1. (+1/−1) lies 2.33 eV above the valence-band top and 4.03 eV below the conduction-band bottom. It takes more than one electron at once, but there the charge 0 lies 0.02 eV higher, so near that a negative U isn't shown.", "Counting from the valence-band top, the study from r²SCAN's energies, in HSE06's gap of 4.7 eV, has (+1/0) at 0.94 eV; (0/−1) at 1.10 eV. That puts (+1/0) 3.79 eV and (0/−1) 3.63 eV below HSE06's conduction-band bottom.", "At a charge of −1, it has 6 O at 2.03 Å, where W had 6 O at 1.94 Å. At a charge of +1, it has 6 O at 1.89 to 2.21 Å, where W had 6 O at 1.94 Å, and lies 0.3 Å off the site, and 2 O atoms have moved 0.6 to 0.7 Å off their sites, and two O have formed a bond of 1.53 Å.", "At a charge of +1, DD-RSH-CAM leaves a force of 0.8 eV/Å, net of any in the perfect cell, on an atom, so that state might gain up to some tenths of an eV by relaxing.", "The remaining notes are on the crystal's structure and ground state.", "The crystal lies 22 meV per atom above another structure of this formula, one from the Materials Project in space group P1."]}, "run_times": {"this_property": ["Our DFT code, r²SCAN DFPT permittivity and Born charges with their ground state (20 atoms, 32 k-points, further k-points of its own for the field's response): 14 s on 16 vCPUs (AMD EPYC).", "Our DFT code, RPA@r²SCAN dielectric matrix at one q-point with its ground state (20 atoms, 4 k-points, 1,335 empty bands, 150 eV screening cutoff): 28 s on 16 vCPUs (Intel Xeon).", "Our DFT code, DD-RSH-CAM single point (20 atoms, 3×3×3 k-mesh): 70 s on 16 vCPUs (Intel Xeon).", "Our DFT code, DD-RSH-CAM's screened stand-in single point with band energies (20 atoms, 3×3×3 k-mesh, bands at 1 k-point): 64 s on 16 vCPUs (Intel Xeon).", "Our DFT code, r²SCAN single point (20 atoms, 32 k-points): 9 s on 4 vCPUs (Intel Xeon).", "Our DFT code, HSE06 single point with band energies (20 atoms, 3×3×3 k-mesh, bands at 1 k-point): 35 s on 16 vCPUs (AMD EPYC).", "Our DFT code, r²SCAN single point with band energies (20 atoms, 54 k-points, bands at 4 k-points): 16 s on 4 vCPUs (Intel Xeon).", "Our DFT code, r²SCAN DFPT Γ-point phonons, permittivity and Born charges with their ground state (20 atoms, 32 k-points, further k-points of its own for the field's response): 34 s on 16 vCPUs (AMD EPYC).", "pydefect, finite-size charge corrections, 18 runs: 2 to 3 s each on 4 vCPUs, summing to 38 s.", "Its runs, timed or not, include those on the perfect crystal, and the semilocal search for the defect's structures."]}}